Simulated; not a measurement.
{"material": "amorphous Zr₀.₉Ti₀.₁O₂ on 4H-SiC", "family": "amorphous insulators on GaN and silicon carbide", "design": {"channel": "4H-SiC", "host": "Zr", "guest": "Ti", "share": 0.1, "nitrogen": 0}, "what": "one cell of amorphous Zr₀.₉Ti₀.₁O₂", "formula": "Ti3Zr30O66", "method": "Quenched from the melt with the learned potential PET-MAD, which also gave the vibrations, and relaxed with its cell in r²SCAN (our DFT code). The gap with vibrations is from one snapshot, so its difference from the gap at rest is noisy. A gap is at Γ. It passes over one filled level for every 20 anions, and up to as many empty ones that are spread over fewer than ten atoms. The optical permittivity is from r²SCAN in VASP.", "check_against_measurements": {"summary": "Barriers for holes were compared with 18 photoemission values from three groups, mostly of simple oxides on GaN. A change of insulator within one group's values was 0.63 eV off, against 1.03 eV for predicting no change, but among the metal oxides alone it was hardly better than predicting no change. Barriers for electrons failed the same check (1.6 eV off, no better than no change), and oxynitrides, the interface's own dipole and the other properties are unchecked.", "properties": {"barrier for holes": {"bar": "missed, with an error in a change of 0.63 eV, where 0.5 was allowed and predicting no change gives 1.03", "least_change_taken_as_resolved": "0.65 eV"}}, "failed": {"barrier for electrons": "an error in a change of 1.63 eV, against a bar of 0.50 and 1.60 for predicting no change"}}, "known_limit": "Against 12 measured cases on GaN and SiC, ten of this method's conduction edges were within about 0.8 eV, as often high as low. MgO's was about 3 eV too low, and that of an oxide of Al and Ti 1.5 eV too high. So a change in the barrier for electrons between insulators was no better than predicting none.", "caveats": ["By our own rule, a cell is partly crystallised if its cations' strongest Bragg peak is over half a perfect crystal's. Glassy ones have 0.15 to 0.4 of it, and some lie between.", "The hybrid's gaps of these glasses can miss those of real films by about 2 eV either way. Silica's is 9.9 eV against a measured 8.9 (Afanas'ev and Stesmans, 2000), and MgO's barriers on GaN are 2.3 eV for holes and 0.1 for electrons, against a measured 1.2 and 2.8 (Supardan and colleagues, 2019)."], "quench_ps": 14.7, "partly_crystallised": false, "density_g_cm3": 5.034, "optical_permittivity_zz": 4.513, "gap_ev": {"r2scan": 4.136, "hse06": 5.354, "dielectric_dependent_pbe0": 5.844, "dielectric_dependent_pbe0_with_vibrations": 5.613}, "cations": {"Ti": {"anions_around": 5.667, "median_bond_angstrom": 1.915}, "Zr": {"anions_around": 6.433, "median_bond_angstrom": 2.128}}, "largest_force_left_ev_angstrom": 0.041, "structure_from_learned_potential": {"lattice_angstrom": [[10.927, 0.0, 0.0], [0.0, 10.927, 0.0], [0.0, 0.0, 10.927]], "sites_fractional": [["Ti", 0.0409, 0.7022, 0.83], ["Zr", 0.6034, 0.7616, 0.4628], ["Ti", 0.0085, 0.3867, 0.8947], ["Zr", 0.3813, 0.3267, 0.4608], ["Zr", 0.531, 0.3579, 0.1306], ["O", 0.4439, 0.1435, 0.4965], ["O", 0.716, 0.298, 0.1196], ["Zr", 0.7301, 0.9844, 0.6005], ["O", 0.6705, 0.2065, 0.4154], ["O", 0.0621, 0.0685, 0.7352], ["O", 0.0452, 0.2884, 0.1979], ["O", 0.447, 0.2577, 0.2909], ["O", 0.3017, 0.278, 0.6429], ["Zr", 0.5398, 0.0899, 0.3415], ["O", 0.2487, 0.7557, 0.1896], ["O", 0.7191, 0.1907, 0.8808], ["O", 0.0655, 0.5319, 0.424], ["O", 0.6073, 0.7377, 0.0858], ["Zr", 0.67, 0.62, 0.2209], ["O", 0.2603, 0.0331, 0.6371], ["O", 0.2308, 0.1688, 0.1406], ["O", 0.3564, 0.0729, 0.86], ["Zr", 0.8184, 0.8641, 0.9192], ["O", 0.6383, 0.5119, 0.0766], ["Zr", 0.3331, 0.6957, 0.6518], ["O", 0.2517, 0.519, 0.6459], ["Zr", 0.1422, 0.1695, 0.5739], ["Zr", 0.5599, 0.6079, 0.9378], ["O", 0.7415, 0.7988, 0.5924], ["O", 0.8183, 0.159, 0.6187], ["O", 0.2226, 0.4135, 0.893], ["O", 0.3059, 0.469, 0.359], ["O", 0.0513, 0.3163, 0.6384], ["O", 0.0302, 0.9688, 0.2071], ["O", 0.1492, 0.7689, 0.7231], ["Zr", 0.8434, 0.9371, 0.2565], ["Zr", 0.0461, 0.1237, 0.0996], ["O", 0.7012, 0.5348, 0.8352], ["O", 0.8452, 0.5418, 0.2455], ["O", 0.8551, 0.3432, 0.3901], ["Zr", 0.6738, 0.3522, 0.8023], ["O", 0.7728, 0.773, 0.3222], ["O", 0.8871, 0.0469, 0.9797], ["O", 0.8234, 0.9686, 0.7607], ["Zr", 0.4202, 0.1239, 0.6798], ["Zr", 0.2517, 0.5391, 0.0304], ["Zr", 0.9022, 0.1417, 0.8093], ["O", 0.1806, 0.9756, 0.011], ["Zr", 0.5217, 0.9027, 0.8487], ["O", 0.0225, 0.8598, 0.9044], ["O", 0.5136, 0.2789, 0.7346], ["Zr", 0.221, 0.3359, 0.2403], ["O", 0.8822, 0.8203, 0.0951], ["O", 0.8224, 0.0042, 0.431], ["O", 0.0338, 0.5314, 0.7908], ["O", 0.1572, 0.5088, 0.1814], ["O", 0.2118, 0.2535, 0.4141], ["Zr", 0.434, 0.7963, 0.16], ["Zr", 0.7591, 0.6249, 0.6789], ["O", 0.5083, 0.4249, 0.5386], ["O", 0.6311, 0.7588, 0.832], ["O", 0.4031, 0.636, 0.0488], ["O", 0.876, 0.3342, 0.8087], ["O", 0.5176, 0.7076, 0.3052], ["O", 0.9215, 0.6106, 0.5857], ["Zr", 0.9078, 0.6378, 0.3918], ["Zr", 0.0723, 0.4888, 0.609], ["Zr", 0.7168, 0.1199, 0.0578], ["O", 0.3491, 0.3919, 0.1107], ["O", 0.4195, 0.9801, 0.2246], ["O", 0.5124, 0.4089, 0.9204], ["O", 0.9416, 0.434, 0.0307], ["O", 0.8708, 0.1429, 0.1896], ["O", 0.5199, 0.1712, 0.0695], ["O", 0.6616, 0.9619, 0.9626], ["O", 0.4193, 0.8936, 0.004], ["O", 0.5853, 0.9443, 0.4605], ["O", 0.7312, 0.4333, 0.6356], ["Zr", 0.202, 0.6326, 0.3364], ["Zr", 0.0795, 0.8227, 0.1009], ["Ti", 0.8578, 0.1785, 0.454], ["Zr", 0.8741, 0.3593, 0.1958], ["O", 0.6768, 0.0113, 0.2165], ["O", 0.4133, 0.5882, 0.8021], ["O", 0.5714, 0.013, 0.7041], ["O", 0.2701, 0.7167, 0.4799], ["O", 0.032, 0.733, 0.294], ["O", 0.5089, 0.6965, 0.5977], ["Zr", 0.3621, 0.0682, 0.0604], ["Zr", 0.1938, 0.9523, 0.8053], ["O", 0.1214, 0.6687, 0.9803], ["Zr", 0.3674, 0.4105, 0.7758], ["O", 0.0131, 0.1324, 0.4524], ["Zr", 0.6707, 0.403, 0.4589], ["O", 0.8691, 0.7127, 0.8112], ["O", 0.5988, 0.4535, 0.2891], ["O", 0.7149, 0.5945, 0.4551], ["O", 0.3605, 0.8469, 0.7641], ["O", 0.0401, 0.2195, 0.9324]]}, "structure_after_r2scan": {"lattice_angstrom": [[10.879, 0.076, 0.056], [0.076, 11.057, -0.007], [0.056, -0.007, 10.795]], "sites_fractional": [["Ti", 0.0429, 0.7021, 0.8299], ["Zr", 0.6032, 0.7641, 0.4649], ["Ti", 0.0096, 0.3852, 0.8916], ["Zr", 0.3776, 0.3289, 0.4607], ["Zr", 0.5295, 0.3568, 0.1318], ["O", 0.4421, 0.1447, 0.4953], ["O", 0.7157, 0.2999, 0.1102], ["Zr", 0.7335, 0.9843, 0.6001], ["O", 0.6686, 0.2074, 0.4142], ["O", 0.0628, 0.0684, 0.7354], ["O", 0.0449, 0.2921, 0.198], ["O", 0.4433, 0.2596, 0.2898], ["O", 0.3014, 0.2751, 0.6447], ["Zr", 0.5383, 0.0906, 0.3414], ["O", 0.2471, 0.7643, 0.1932], ["O", 0.7197, 0.189, 0.8772], ["O", 0.0663, 0.533, 0.4219], ["O", 0.6073, 0.7362, 0.0884], ["Zr", 0.6666, 0.6162, 0.2251], ["O", 0.2627, 0.0336, 0.6371], ["O", 0.23, 0.1698, 0.1409], ["O", 0.3608, 0.0683, 0.8609], ["Zr", 0.8201, 0.8657, 0.9189], ["O", 0.6328, 0.5113, 0.0802], ["Zr", 0.3343, 0.6931, 0.6525], ["O", 0.2556, 0.5156, 0.6405], ["Zr", 0.1428, 0.1696, 0.5746], ["Zr", 0.5581, 0.6086, 0.9402], ["O", 0.7435, 0.7994, 0.5917], ["O", 0.8171, 0.16, 0.6169], ["O", 0.2256, 0.4067, 0.887], ["O", 0.3061, 0.4696, 0.3563], ["O", 0.0536, 0.3171, 0.6429], ["O", 0.0263, 0.9697, 0.2071], ["O", 0.1509, 0.7671, 0.7204], ["Zr", 0.8419, 0.9314, 0.256], ["Zr", 0.0459, 0.1251, 0.1013], ["O", 0.7024, 0.5354, 0.8393], ["O", 0.844, 0.5407, 0.2447], ["O", 0.8522, 0.3427, 0.3907], ["Zr", 0.6744, 0.3532, 0.8038], ["O", 0.7697, 0.7721, 0.3244], ["O", 0.8876, 0.0472, 0.9804], ["O", 0.8284, 0.9689, 0.7587], ["Zr", 0.4225, 0.124, 0.6811], ["Zr", 0.2561, 0.5378, 0.0198], ["Zr", 0.9017, 0.1428, 0.8083], ["O", 0.1798, 0.9779, 0.0106], ["Zr", 0.5217, 0.9014, 0.8483], ["O", 0.025, 0.8594, 0.903], ["O", 0.5166, 0.2736, 0.7366], ["Zr", 0.2207, 0.339, 0.237], ["O", 0.8824, 0.8204, 0.0944], ["O", 0.8243, 0.0042, 0.4298], ["O", 0.0374, 0.5324, 0.7914], ["O", 0.161, 0.5122, 0.1751], ["O", 0.2081, 0.261, 0.4156], ["Zr", 0.4337, 0.7974, 0.1634], ["Zr", 0.7557, 0.6278, 0.6834], ["O", 0.5027, 0.4216, 0.5479], ["O", 0.6308, 0.7564, 0.8326], ["O", 0.4022, 0.6349, 0.0589], ["O", 0.8752, 0.3348, 0.8082], ["O", 0.5145, 0.7079, 0.3103], ["O", 0.9188, 0.6067, 0.5863], ["Zr", 0.9055, 0.6367, 0.3918], ["Zr", 0.0741, 0.487, 0.6079], ["Zr", 0.717, 0.1209, 0.057], ["O", 0.349, 0.3901, 0.1042], ["O", 0.4204, 0.9816, 0.226], ["O", 0.514, 0.4113, 0.9165], ["O", 0.9431, 0.4365, 0.0287], ["O", 0.8703, 0.1506, 0.1917], ["O", 0.5201, 0.1703, 0.0725], ["O", 0.6617, 0.9629, 0.9602], ["O", 0.4186, 0.8922, 0.0054], ["O", 0.5859, 0.945, 0.4594], ["O", 0.7294, 0.436, 0.6373], ["Zr", 0.2019, 0.6328, 0.333], ["Zr", 0.0825, 0.8254, 0.1011], ["Ti", 0.8574, 0.1782, 0.4492], ["Zr", 0.872, 0.3594, 0.1933], ["O", 0.6796, 0.0118, 0.2149], ["O", 0.4011, 0.5892, 0.8133], ["O", 0.5721, 0.0098, 0.7027], ["O", 0.2749, 0.7129, 0.4782], ["O", 0.0302, 0.7333, 0.2939], ["O", 0.5146, 0.693, 0.6047], ["Zr", 0.3626, 0.0678, 0.0611], ["Zr", 0.1946, 0.9502, 0.8034], ["O", 0.1259, 0.671, 0.9799], ["Zr", 0.3713, 0.4092, 0.7692], ["O", 0.0142, 0.1332, 0.4526], ["Zr", 0.6683, 0.4019, 0.4629], ["O", 0.8703, 0.7134, 0.8124], ["O", 0.5958, 0.4503, 0.2935], ["O", 0.7116, 0.5933, 0.4525], ["O", 0.3612, 0.8456, 0.7624], ["O", 0.0383, 0.2198, 0.9331]]}, "run_times": ["r²SCAN and HSE06 on the channel's crystal in our DFT code (8 atoms): 8 s on 16 vCPUs (Intel Xeon).", "melt, quench and vibrations of the glass with PET-MAD, 6 runs (99 atoms): 1,673 to 2,534 s each on 4 vCPUs (AMD EPYC, Intel Xeon).", "r²SCAN relaxation of the glass in our DFT code, 6 runs (99 atoms): 88 to 442 s each on 16 vCPUs (AMD EPYC, Intel Xeon).", "levels of the glass in our DFT code, once with HSE06 and twice with dielectric-dependent PBE0, 6 runs (99 atoms): 208 to 513 s each on 16 vCPUs (AMD EPYC, Intel Xeon).", "melt and quench of the insulator on the channel with PET-MAD, 10 runs (273 atoms): 1,395 to 2,057 s each on 16 vCPUs (AMD EPYC).", "r²SCAN relaxation of the stack in our DFT code, 10 runs (369 atoms): 196 to 669 s each on 16 vCPUs (Intel Xeon)."]}